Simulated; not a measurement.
{"formula": "Sr2Ca(BO3)2", "space_group": "R-3m", "property": "point defect", "of": {"defect": "La on Ca's site"}, "method": {"name": "r²SCAN supercell at one k-point, searched from several starting structures in PBEsol, corrected for its size, and set against HSE06's band edges", "program": "VASP 6.6.1, with our DFT code for the band edges and the permittivity, and pydefect 0.10.1 for the correction"}, "notes": ["Charges from +1 to −3 were calculated, in a supercell of 66 atoms whose images lie 10.0 Å apart. There, at one mean-value k-point, away from Γ, VASP relaxed 16 defect structures with PBEsol, and then, with r²SCAN, the best at each charge that the defect held. A relaxation stops, often at its first step in the second functional, once it is predicted to gain under 4 meV more in the first or 8 meV in the second, and that gain is counted. One that runs out of steps may have up to 50 meV left. The size correction (after Kumagai and Oba) uses a static permittivity of 8.8 to 12.8 by axis.", "Only the nearest neighbours are listed, so longer bonds may be left out.", "The remaining notes are on the crystal's structure and ground state.", "The gap in r²SCAN is typically 20 to 30% too narrow, by our tests."], "caution": "Some of these results are doubtful; see the notes after them.", "structure": {"cell": {"a": 5.293, "c": 17.506}, "sites": [["Sr", "6c", 0, 0, 0.2103], ["Ca", "3a", 0, 0, 0], ["B", "6c", 0, 0, 0.4224], ["O", "18h", 0.1504, 0.8496, 0.5773]], "relaxed_in": "r²SCAN", "starting_structure": "a calculated one from the Open Quantum Materials Database"}, "values": {"stable_charges": null, "transition_levels": null, "formation_energy_with_fermi_level_at_valence_band_top_eV": null, "formation_energy_with_fermi_level_in_mid_gap_eV": null}, "ground_state": {"method": "r²SCAN", "program": "our DFT code", "energy_above_hull_meV_per_atom": 30, "magnetic_order": "none"}, "notes_on_the_results": {"notes": ["The band edges are HSE06's, by our DFT code, 5.2 eV apart. Aligned by the mean electrostatic potential, HSE06's valence-band top lies 0.80 eV below r²SCAN's, and its conduction-band bottom 0.25 eV above r²SCAN's, whose gap is 4.17 eV with the supercell's settings. Unless it is said below, a deep level stays put while those edges move, so its depth changes by that edge's shift.", "The defect's levels aren't settled, since at a charge of −2 and −3 the whole cell rearranged. Started from the same rearrangement, the perfect supercell falls by 1.16 eV in PBEsol, so at the search's rough settings the crystal itself isn't stable.", "The study goes on without counting those runs of the defect, so none of the numbers below is settled. That leaves no calculated state at a charge of −2 and −3, though one there may be stable. It may lie far lower, so any formation energy below may be far too high, and any charge beyond those that were calculated is a guess. As the Fermi level rises through the gap, the defect's charge goes from +1 to 0. (+1/0) lies 4.14 eV above the valence-band top and 1.08 eV below the conduction-band bottom: its electron traps itself on and around one La (one with 6 O neighbours). That comes from the closed shell's own orbital, counted from the band edge, which avoids the self-interaction that spreads such a carrier. This level moves with that edge, so HSE06's shift is no part of its depth. In our tests an electron that spreads this far over its neighbours came out up to 1 eV deeper than in HSE06, where that charge often wasn't stable.", "At a charge of +1, it has 6 O at 2.35 Å, where Ca had 6 O at 2.29 Å. At a charge of 0 the defect has the trapped electron. 31% of its orbital is on one La, with 13% on one Sr, 29% in all on three O and 8% on one B nearby. The La's 6 bonds to O, of 2.35 Å, lengthen by between 0.02 and 0.11 Å. The La moves 0.24 Å relative to those neighbours.", "Formation energy, not settled: −0.06 eV with the Fermi level in mid-gap (−2.67 eV at the valence-band top and 1.47 eV at the conduction-band bottom), under the conditions of growth that favour the defect most, with chemical potentials, counted from the elements at 0 K, of −2.00 eV for La and −1.66 eV for Ca, in equilibrium with solid Ca₃(BO₃)₂ from the Materials Project, solid LaB₆ from the Materials Project, solid La₂₆O₂₇(BO₃)₈ from the Materials Project and solid Ca₃La₃(BO₃)₅ from the Materials Project. Where the energy is below zero, the defect would form until it had moved the Fermi level. These energies put the crystal 30 meV per atom above its competing phases of other formulas, so it is taken as level with them, which narrows the chemical potentials' range or fixes them.", "At a charge of 0 the defect can capture a hole from the valence-band top, which frees 4.14 eV. Its luminescence isn't settled, since its levels aren't, so these numbers are only for information. The atoms then move, by 4.0 amu^½ Å in mass-weighted distance, and give 1.27 eV to phonons, so the emission peaks at 2.87 eV. Of that relaxation, 0.45 eV is the correction for the cell's size, mostly for the ions' polarisation beyond it. The motion and its forces are only those within the cell. By the forces that set off that motion, the phonons' mean energy is 77 meV, and so the Huang–Rhys factor is 16. That makes the band 0.74 eV wide at half its height in the cold, and 0.78 eV at 300 K. The two states' parabolas cross 1.6 eV up, which is the classical barrier to capture without light. Any error in HSE06's gap passes into these energies.", "At a charge of −2 and −3 at least one starting structure didn't settle, or rearranged the whole cell, and is left out. Where La has a partly filled d or f shell, its levels are less sure, since r²SCAN misplaces such a shell.", "These further numbers aren't settled. States at a charge of −2 and −3 aren't counted, since the whole cell rearranged. If they are counted, then by r²SCAN's own states, at +1, 0, −1, −2 and −3, without the trapped one, (+1/−2) lies 0.79 eV below the conduction-band bottom, and the uncounted state at a charge of −3 misses being stable by 0.35 eV. A rearranged cell's energy may include the 1.16 eV that the perfect supercell gains too.", "The remaining notes are on the crystal's structure and ground state.", "Another structure of this formula, one from OQMD in space group C2/m, lies 27 meV per atom below the crystal."], "on_the_method": {"known_error": "Twenty donors' levels were 0.15 eV from measured ones on average, but the seven deeper than 0.1 eV were 0.4 off and the worst 1.4; formation energies were 0.5 eV off for Schottky and Frenkel pairs, nearly all in halides, and a like calculation of neutral oxygen vacancies was 0.8 eV off."}}, "run_times": {"this_property": ["Our DFT code, r²SCAN single point (11 atoms, 108 k-points): 6 s on 4 vCPUs (AMD EPYC).", "Our DFT code, HSE06 single point with band energies (11 atoms, 50 k-points, bands at 1 k-point): 22 s on 16 vCPUs (AMD EPYC).", "Our DFT code, r²SCAN single point with band energies (11 atoms, 196 k-points, bands at 4 k-points): 11 s on 4 vCPUs (AMD EPYC).", "Our DFT code, r²SCAN DFPT Γ-point phonons, permittivity and Born charges with their ground state (11 atoms, 108 k-points, further k-points of its own for the field's response): 19 s on 16 vCPUs (AMD EPYC).", "pydefect, finite-size charge corrections, 27 runs: 1 to 3 s each on 4 vCPUs, summing to 65 s.", "Its runs, timed or not, include those on the perfect crystal, and any on an element, but not those behind its hull of competing phases."]}}